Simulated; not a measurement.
{"formula": "Fe2CrSi", "space_group": "Fm-3m", "property": "phonon spectrum", "method": {"name": "harmonic phonons by finite displacements in r²SCAN", "program": "The DFT code for the forces and phonopy 4.13 for the interpolation, with our own scripts for the force constants and sums", "known_error": "Our tests against measurement had no spectrum whose electrons changed their state."}, "notes": ["Those differ slightly, which adds to the error of any difference between the runs, and can by itself fail a check.", "The remaining notes are on the crystal's structure and ground state.", "r²SCAN puts the magnetic metals Cr, Fe and Co too low in energy beside many of their compounds, so one that has been made can seem unstable, most of all where that element is among its competing phases.", "In an intermetallic compound, boride, carbide or silicide of a transition metal, the gap in r²SCAN can be too wide as well as too narrow.", "r²SCAN can choose the wrong magnetic order, or give one to a crystal that really has none."], "caution": "Some of these results are doubtful; see the notes after them.", "values": {"has_imaginary_modes": null, "highest_frequency_cm-1": null, "mean_frequency_cm-1": null, "zero_point_energy_meV_per_atom": null, "vibrational_entropy_J_per_K_mol_atoms": null, "isochoric_heat_capacity_J_per_K_mol_atoms": null}, "structure": {"cell": {"a": 5.558}, "sites": [["Fe", "8c", 0.25, 0.25, 0.25], ["Cr", "4a", 0, 0, 0], ["Si", "4b", 0.5, 0.5, 0.5]], "relaxed_in": "r²SCAN", "starting_structure": "a calculated one from the Materials Cloud three-dimensional crystals database, as copied in the data set Massive Atomic Diversity"}, "ground_state": {"method": "r²SCAN", "program": "dft", "energy_above_hull_meV_per_atom": 123, "magnetic_order": "antiferromagnetic"}, "notes_on_the_results": {"notes": ["The spectrum isn't settled, since shifts of the atoms by about 0.003 Å changed the energy or the moments by more than harmonic forces allow.", "So the following numbers, which the forces give all the same, don't count as values. They may be far off, and show neither that the crystal is stable nor that it would distort. They were found by frozen waves at 4 distinct wavevectors, interpolated by phonopy from a superlattice that is at least 7 Å across. Its magnetic state has less symmetry than its space group, as has any distortion that comes with it, which can split modes, and where it makes two kinds of one named point, the softer is listed. The lowest mode is 849i cm⁻¹ at X.", "At Γ the optical modes are at 278, 306 (×2), 311, 327 (×2), 348 and 355 (×2) cm⁻¹. That is without the field of a longitudinal wave, with which the highest is 447 cm⁻¹. No mode elsewhere is higher.", "On the zone's boundary, where a wave doubles the cell, the lowest mode at each point is 849i cm⁻¹ at X and 177 cm⁻¹ at L.", "With every imaginary mode, which is 5.2% of all, taken as a real one of the same size, the sums over the zone give a mean frequency of 296 cm⁻¹, a zero-point energy of 55.0 meV per atom, and at 298 K an entropy of 19.5 and a heat capacity of 20.9 J/(K·mol of atoms)."]}, "run_times": {"this_property": ["r²SCAN single point (8 atoms, 576 k-points, spin-polarised): 26 s on 4 vCPUs (AMD EPYC).", "r²SCAN single point, 4 runs (8 atoms, 576 k-points, spin-polarised): 38 to 63 s each on 16 vCPUs (AMD EPYC), summing to 3.4 min.", "r²SCAN single point, 11 runs (spin-polarised): from 2.2 min (8 atoms, 576 k-points) to 7.4 min (16 atoms, 288 k-points) on 16 vCPUs (AMD EPYC), summing to 38 min.", "PBEsol+U single point, 11 runs (8 atoms, spin-polarised): from 5 s (96 k-points) to 24 s (490 k-points) on 4 vCPUs, summing to 1.9 min.", "PBEsol+U search for the lowest filling of the orbitals, 2 runs (8 atoms, 32 k-points, spin-polarised, light settings): 4 to 57 s each on 4 vCPUs.", "PBEsol+U relaxation (8 atoms, 216 k-points, spin-polarised, 5 steps): 14 s on 4 vCPUs (Intel Xeon Platinum 8375C).", "PBEsol+U single point with band energies, 3 runs (8 atoms, 490 k-points, spin-polarised): from 12 s (bands at 40 k-points) to 21 s (bands at 150 k-points) on 4 vCPUs (AMD EPYC), summing to 45 s.", "PBEsol+U DFPT permittivity and Born charges with their ground state (8 atoms, 256 k-points, 600-point k-mesh for the field's response in a reduced basis, 1,152-point k-mesh for the sum of the electric susceptibility, spin-polarised): 3.1 min on 16 vCPUs (AMD EPYC).", "phonopy, phonon spectrum and thermal properties from given force constants (4 atoms): 2 s on 4 vCPUs (AMD EPYC).", "Together these used 12 vCPU-hours."]}}